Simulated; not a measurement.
{"formula": "KCuFe2Cl8", "space_group": "P-3", "property": "refractive index and optical absorption", "method": {"name": "r²SCAN+U+rVV10 by independent particles, moved to HSE06's gap, without excitons, local fields, phonons or spin–orbit coupling", "program": "dft", "known_error": "We have no test on magnets, and in our tests on 54 other crystals with direct gaps over 1.2 eV, it missed the refractive index measured below the gap by 3% on average."}, "notes": ["In a magnet one shift for all transitions is crude, and those within an ion's own shell, which colour many such crystals, are missing. Its magnetic order, with its orbitals, has less symmetry than the given structure, and so adds to any difference between polarisations. Domains, or warmth, would average that part out.", "The onsets share the error of HSE06's gap. In our tests on 44 magnetic insulators of 3d metals, HSE06 missed the measured gap, mostly an edge of absorption, by 0.7 eV on average, and was usually too wide.", "The remaining notes are on the crystal's structure and ground state.", "r²SCAN binds monovalent Cu in halides too weakly against divalent Cu and the metal, by 0.3 to 0.5 eV for each Cu atom in our tests against measurement. So it makes the real CuCl, CuBr and CuI unstable, and halides with less Cu too stable.", "In our tests on five chlorides and bromides, the gap in r²SCAN with a U was up to 1.5 eV too narrow.", "r²SCAN+U+rVV10 can choose the wrong magnetic order, or give one to a crystal that really has none."], "caution": "Some of these results are doubtful; see the notes after them.", "structure": {"cell": {"a": 6.207, "c": 8.713}, "sites": [["K", "1a", 0, 0, 0], ["Cu", "1b", 0, 0, 0.5], ["Fe", "2d", "1/3", "2/3", 0.2591], ["Cl", "2d", "1/3", "2/3", 0.0058], ["Cl", "6g", -0.0027, 0.317, 0.3319]], "relaxed_in": "r²SCAN+U+rVV10 (U = 2.5 eV on Fe)", "starting_structure": "a calculated one from the Alexandria database"}, "values": {"refractive_index_at_long_wavelengths": 2.11, "electronic_permittivity": 4.46, "refractive_index_at_589_nm": 3.24, "refractive_index_at_589_nm_by_polarisation": {"across c": 3.47, "along c": 2.75}, "birefringence_at_long_wavelengths": 0.1, "birefringence_at_589_nm": 1.128, "abbe_number": null, "onset_of_direct_absorption_at_1_per_μm_eV": 1.93, "onset_above_band_gap_eV": 0.01, "onset_of_direct_absorption_at_10_per_μm_eV": 1.95, "direct_absorption_at_589_nm_per_μm": 30, "efficiency_of_an_ideal_solar_cell_0.5_μm_thick_by_direct_absorption_percent": 20.7}, "ground_state": {"method": "r²SCAN+U+rVV10", "program": "dft", "energy_above_hull_meV_per_atom": 57, "magnetic_order": "antiferromagnetic"}, "notes_on_the_results": {"notes": ["Every transition is moved up by 0.91 eV, which makes the least direct gap 1.93 eV, as in HSE06. That is also its band gap, to within 0.02 eV.", "The transition across r²SCAN+U+rVV10's least direct gap is weak: its Kane energy 2|p|²/m is 0.07 eV, as a mean over polarisations (0.10 across c and 0.02 along c). That is summed over the 2 transitions within about 0.03 eV of the lowest. No transition at that point up to 3.0 eV higher has a mean Kane energy of 1 eV. But absorption is strong just above that gap, so the transition across the least direct gap doesn't describe the edge.", "The polarisations' onsets lie close together: their spread, from where one reaches 1 per μm to where all do, is 0.05 eV.", "Up to 9 eV, the mean ε₂, smoothed by 0.1 eV, has peaks of 8.6 at 2.2 eV, 1.2 at 3.1 eV, 2.7 at 4.5 eV and 1.8 at 7.6 eV.", "Light of 589 nm lies above the direct gap, so the index there is the real part of a complex one, which we haven't tested and which can change fast with the wavelength. The mean index doesn't rise from 656 nm to 486, where it is 3.05 and 0.55, so it has no Abbe number.", "Sunlight (AM1.5G) offers 16.5 mA/cm² above the band gap of 1.92 eV, of which a film 500 nm thick on a mirror, with no reflection at its front, absorbs 13.9. With only the radiative loss of a perfect absorber with that gap, a film's efficiency would be 20.7%.", "The order of its spins splits polarisations that the given structure makes alike, so the spread of the onsets is unsure, and the birefringence may owe something to that order."]}, "run_times": {"this_property": ["HSE06 single point with band energies (24 atoms, 12 k-points, bands at 4 k-points, spin-polarised): 67 s on 32 vCPUs (Intel Xeon).", "r²SCAN+U+rVV10 single point with independent-particle optics (24 atoms, 72 k-points, 243 bands, k·p interpolation between the k-points, spin-polarised): 4.2 min on 16 vCPUs (Intel Xeon).", "r²SCAN+U+rVV10 single point with independent-particle optics (24 atoms, 72 k-points, 1 k-point for the optics, 56 empty bands, spin-polarised): 1.9 min on 16 vCPUs (AMD EPYC).", "Together these used 2.2 vCPU-hours."]}}